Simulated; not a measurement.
{"formula": "MnPd14Te", "space_group": "Amm2", "property": "orbital make-up of the electronic states", "method": {"name": "r²SCAN, with Löwdin's projections of the states", "program": "our DFT code", "known_error": "In our tests on 61 crystals, our DFT code and VASP agreed within 0.05 eV on a centre and 1 point on a share nine times in ten, but another choice of orbitals often changes a share by 10 to 60% of itself, and typically moves a centre by 0.1 eV, or by 0.3 for an early metal's d and 0.7 for a metal's p."}, "notes": ["Our DFT code projects the states on free atoms' orbitals, made orthogonal by Löwdin's method, and our own script averages over energy, so counts and shares are approximate.", "A shell's centre is the mean energy of the middle 80% of its filled states, over all its element's atoms, and its marks are the means around their 10% and 90% points. Its count includes its share of the bonds, so a formally empty shell has one too.", "Energies are from the Fermi level, and states are counted down to −12 eV, or −17 for Te 5s and Te 5p. A shell may have gaps between its marks, so its centre is a mean and needn't be a level. Weight in a distant band can pull a mark far out, and the centre too.", "Densities of states are of both spins, and are converged to about 5%, except beside narrow peaks and in dips. Those at the Fermi level are averaged over about 0.1 eV, so beside a steep edge they take in its tail.", "The rest of the states lies in shells that aren't named, such as most elements' outer s, or in no orbital, as between the atoms. Most metals' empty p shells aren't projected on, so their neighbours' counts and shares take in part of that weight.", "These states are calculated without spin–orbit coupling, which would split Te 5p.", "The remaining notes are on the crystal's structure and ground state.", "r²SCAN can give a metal moments that are too large, or that the real one lacks, and can choose the wrong order."], "values": {"filled_shells": {"Mn 3d": {"electrons_per_atom": 5.4, "centre_eV": -3.16, "lower_mark_eV": -4.8, "upper_mark_eV": -1.3}, "Pd 4d": {"electrons_per_atom": 9.3, "centre_eV": -2.5, "lower_mark_eV": -4.5, "upper_mark_eV": -0.5}, "Te 5s": {"electrons_per_atom": 1.7, "centre_eV": -12.84, "lower_mark_eV": -13.7, "upper_mark_eV": -4.0}, "Te 5p": {"electrons_per_atom": 3.8, "centre_eV": -5.75, "lower_mark_eV": -7.0, "upper_mark_eV": -1.6}}, "states_at_the_fermi_level_per_eV_per_atom": 1.13, "mean_states_per_eV_per_atom_in_ranges_from_the_fermi_level": {"−1.5 to 0 eV": 1.67, "−0.3 to 0 eV": 1.61, "0 to 0.3 eV": 0.73, "0 to 1.5 eV": 0.4}, "shares_at_the_fermi_level_percent": {"Pd 4d": 89, "Te 5p": 3, "Mn 3d": 1, "the rest": 6}, "states_at_the_fermi_level_per_eV_per_atom_of_its_element": {"Mn 3d": 0.17, "Pd 4d": 1.16, "Te 5s": 0.085, "Te 5p": 0.54}}, "structure": {"cell": {"a": 9.055, "b": 5.734, "c": 9.456}, "sites": [["Mn", "2a", 0, 0, 0], ["Pd", "2b", 0.5, 0, 0.1392], ["Pd", "2b", 0.5, 0, 0.642], ["Pd", "4c", 0.2503, 0, 0.8226], ["Pd", "4c", 0.2559, 0, 0.3185], ["Pd", "4d", 0, 0.2477, 0.2567], ["Pd", "4e", 0.5, 0.25, 0.3917], ["Pd", "8f", 0.2449, 0.2491, 0.0701], ["Te", "2a", 0, 0, 0.5044]], "relaxed_in": "r²SCAN", "starting_structure": "a calculated one from the Alexandria database"}, "ground_state": {"method": "r²SCAN", "program": "our DFT code", "energy_above_hull_meV_per_atom": 55, "magnetic_order": "ferrimagnetic"}, "notes_on_the_results": {"notes": ["Within 1.5 eV of the Fermi level the density of states, per eV and atom and averaged over about 0.1 eV, is highest (1.84) at −0.45 eV. Within 1.5 eV of the Fermi level it is lowest (0.29) at +1.20 eV."]}, "run_times": {"this_property": ["Our DFT code, r²SCAN single point with density of states (32 atoms, 7×7×7 k-mesh, 12×12×12 k-mesh for the density of states, spin-polarised): 23 min on 16 vCPUs (AMD EPYC)."]}}